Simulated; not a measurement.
{"formula": "Na3PSe4", "space_group": "I-43m", "property": "Seebeck coefficient against doping and temperature", "of": {"carriers": "electrons"}, "method": {"name": "Boltzmann equation at a constant relaxation time, on r²SCAN's bands with spin–orbit coupling", "program": "The DFT code and BoltzTraP2 26.3.1", "known_error": "In our only tests with gaps over 1 eV in r²SCAN, on three oxides and TiCoSb, whose gaps reach 2.2 eV, it fell short of all 14 measured coefficients, typically by a third."}, "notes": ["BoltzTraP2 interpolated the bands from 32 k-points that symmetry leaves distinct, and misses further points near the edges by about 1 meV.", "Each mass is that of one parabolic band with as many electrons and the same conductivity or Seebeck coefficient.", "While one sign of carrier conducts, the coefficient depends on how the relaxation time changes with energy, and not on its length. The second set of values has scattering in proportion to the density of states, which in doped crystals missed measurements by more, nearly always falling short, and sometimes had the wrong sign.", "The highest power factor is sought among the dopings of 10¹⁷ to 10²¹ per cm³ that give the coefficient the carriers' own sign, and leave the Fermi level within 0.5 eV of the gap.", "Doping only moves the Fermi level in the static crystal's bands, which is crude at 10²¹ per cm³. Phonon drag and polarons are left out, and whether the crystal can be so doped or so heated isn't calculated.", "The remaining notes are on the crystal's structure and ground state.", "The gap in r²SCAN is typically 20 to 30% too narrow, by our tests."], "caution": "Some of these results are doubtful; see the notes after them.", "structure": {"cell": {"a": 7.306}, "sites": [["Na", "6b", 0, 0.5, 0.5], ["P", "2a", 0, 0, 0], ["Se", "8c", 0.1758, 0.1758, 0.1758]], "relaxed_in": "r²SCAN", "starting_structure": "a calculated one from the Materials Project"}, "values": {"net_doping_per_cm3": [1e+18, 1e+19, 1e+20, 1e+21], "seebeck_coefficient_microvolt_per_K": {"300 K": [-415, -223, -74, null], "600 K": [-505, -309, -132, null], "900 K": [-558, -361, -176, null]}, "seebeck_coefficient_with_scattering_by_density_of_states_microvolt_per_K": {"300 K": [-365, -179, -47, null], "600 K": [-455, -260, -91, null], "900 K": [-505, -308, -126, null]}, "conductivity_over_relaxation_time_1e18_per_ohm_m_s": {"300 K": [0.051, 0.5, 4.8, null], "600 K": [0.049, 0.49, 4.7, null], "900 K": [0.046, 0.46, 4.5, null]}, "undoped_seebeck_coefficient_microvolt_per_K": {"900 K": -278}, "undoped_seebeck_coefficient_with_scattering_by_density_of_states_microvolt_per_K": {"900 K": -740}, "undoped_conductivity_over_relaxation_time_1e18_per_ohm_m_s": {"900 K": 0.00066}, "undoped_carriers_of_each_sign_per_cm3": {"900 K": 9500000000000000.0}, "fermi_level_above_the_conduction_band_bottom_eV": {"300 K": [-0.06, 0.01, 0.14, null], "600 K": [-0.18, -0.05, 0.12, null], "900 K": [-0.31, -0.13, 0.09, null]}, "conductivity_mass_in_electron_masses": {"300 K": [0.56, 0.56, 0.59, null], "600 K": [0.58, 0.58, 0.61, null], "900 K": [0.61, 0.61, 0.63, null]}, "seebeck_mass_in_electron_masses": {"300 K": [0.54, 0.54, 0.55, null], "600 K": [0.55, 0.55, 0.55, null], "900 K": [0.55, 0.55, 0.56, null]}, "highest_power_factor_over_relaxation_time_1e10_W_per_m_K2_s": {"300 K": 3.0, "600 K": 8.2, "900 K": 14}, "doping_at_that_power_factor_per_cm3": {"300 K": 3e+19, "600 K": 9e+19, "900 K": 2e+20}, "seebeck_coefficient_at_that_power_factor_microvolt_per_K": {"300 K": -134, "600 K": -138, "900 K": -143}, "gap_of_these_bands_eV": 1.47}, "ground_state": {"method": "r²SCAN", "program": "dft", "energy_above_hull_meV_per_atom": 0, "magnetic_order": "none"}, "notes_on_the_results": {"notes": ["The bands have a gap of 1.47 eV, against a gap of 1.53 eV without spin–orbit coupling.", "Within 0.3 eV of their bottom, the conduction bands have minima at H (one valley). Valleys with a barrier of under 15 meV between them count as one.", "The undoped values hang on the gap, and the coefficient above all on the assumption that electrons and holes have the same relaxation time. At 900 K they hold only for a perfect crystal, since a real one's defects can outnumber so few carriers. At 300 and 600 K the gap is too wide for the sums to give them.", "A null Seebeck coefficient at one doping is where the Fermi level would lie over 0.5 eV beyond the gap, which wasn't calculated."]}, "run_times": {"this_property": ["r²SCAN+SOC single point with band energies, 2 runs (8 atoms, 4×4×4 k-mesh): 28 s (bands at 8 k-points) and 35 s (bands at 16 k-points) on 4 vCPUs (Intel Xeon).", "r²SCAN+SOC single point with band energies (8 atoms, 4×4×4 k-mesh, bands at 32 k-points): 12 s on 16 vCPUs (Intel Xeon).", "BoltzTraP2, band interpolation and Boltzmann transport (8 atoms, 8 bands, 32 irreducible k-points): 4 s on 4 vCPUs (AMD EPYC).", "BoltzTraP2, band interpolation and search for valleys (8 atoms, 8 bands, 32 irreducible k-points): 2 s on 4 vCPUs (AMD EPYC).", "Together these used 7.8 vCPU-minutes."]}}